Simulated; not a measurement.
{"formula": "PdCu", "space_group": "Pm-3m", "property": "surface energy and work function", "of": {"face": "(1 0 0)", "terminations": ["Pd, with Cu at 1.49 Å beneath it as cut", "Cu, with Pd at 1.49 Å beneath it as cut"]}, "method": {"name": "r²SCAN on a slab", "program": "dft", "known_error": "In our r²SCAN tests, work functions were 0.2 eV too low on average and up to 0.7 (37 faces of 16 crystals), and five elements' mean surface energies within 21% of measurement; compounds' are untested."}, "notes": ["The surface stress is rough: in our test on one face of a metal, it went from 0.8 to 1.9 N/m with the mesh and the thickness.", "The cut breaks 45.0 Pd–Cu (2.58 Å), 11.3 Cu–Cu (2.98 Å) and 11.3 Pd–Pd (2.98 Å) bonds per nm², for the two new faces together.", "The slab's two sides differ, so its energy and stress are their means, and any pair of numbers is in the order of the terminations.", "The slab is bare and stoichiometric. A learned potential (PET-OMat) chose its cut and starting positions, from which r²SCAN relaxed it, with its middle held. A reconstruction may have been missed, and no other thickness was tried."], "caution": "The crystal's structure or ground state is in some doubt; see the notes after the results.", "values": {"mean_surface_energy_J_per_m2": 1.9, "work_function_eV": [4.66, 4.56], "mean_tensile_surface_stress_averaged_over_directions_N_per_m": 1.9, "outer_atoms_move_out_from_slab_middle_A": [{"Pd": -0.06}, {"Cu": -0.07}]}, "structure": {"cell": {"a": 2.98}, "sites": [["Pd", "1a", 0, 0, 0], ["Cu", "1b", 0.5, 0.5, 0.5]], "relaxed_in": "r²SCAN", "starting_structure": "a measured one from the Crystallography Open Database", "slab": {"atoms": 10, "thickness_A": 14.9, "surface_cell": {"a": 2.98, "b": 2.98, "gamma": 90.0}}}, "ground_state": {"method": "r²SCAN", "program": "dft", "energy_above_hull_meV_per_atom": 0, "magnetic_order": "none"}, "notes_on_the_results": {"notes": ["The remaining notes are on the crystal's structure and ground state.", "Learned potentials relaxed some other structures of this formula and put them higher, and DFT didn't calculate them, so one may still be lower."]}, "run_times": {"this_property": ["The learned potential PET-OMat, first guess at the structure, which DFT may not use (2 atoms): 7 s on 4 vCPUs (AMD EPYC).", "The learned potential PET-OMat, screening and relaxations of candidate slabs, 3 runs (at most 112 atoms): from 19 s (1 face) to 47 s (7 faces) on 16 vCPUs (AMD EPYC), summing to 90 s.", "r²SCAN relaxation in a fixed cell, 4 runs (cell with vacuum): from 35 s (10 atoms, 169 k-points, 3 steps) to 4.1 min (36 atoms, 45 k-points, 4 steps) on 16 vCPUs, summing to 6.6 min.", "r²SCAN single point, 3 runs (cell with vacuum): from 30 s (18 atoms, 169 k-points) to 3.8 min (36 atoms, 104 k-points) on 16 vCPUs, summing to 5.0 min.", "r²SCAN single point, 5 runs: from 7 s (2 atoms, 7,942 k-points) to 2.4 min (4 atoms, 3,952 k-points) on 4 vCPUs, summing to 4.2 min.", "Together these used 3.8 vCPU-hours.", "These runs were for 4 cuts of its faces together."]}}